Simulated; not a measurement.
{"formula": "Ra3Yb4O9", "space_group": "R32", "property": "effective masses", "method": {"name": "r²SCAN without spin–orbit coupling or phonons, as the bare bands' conductivity masses, averaged over each edge's carriers at 300 K", "program": "The DFT code and BoltzTraP2 26.3.1"}, "notes": ["A carrier's mass is the harmonic mean over directions.", "The distance to the next band is the least at one k-point, among the states within 0.1 eV of the edge.", "The masses are averaged over magnetic domains.", "A density-of-states mass is that of one band with both spins which would hold as many carriers.", "Spin–orbit coupling on its heavy atoms can change the masses markedly.", "The moments are held in their order, which a real crystal may have lost at 300 K. Another order, even of nearly the same energy, can halve or double a heavy mass.", "Values are capped at 50 mₑ. A heavier mass is only rough, and the interpolation's noise can make it far too light.", "Coordinates of k are in the reciprocal axes of the conventional cell.", "The remaining notes are on the crystal's structure and ground state.", "Nearly all the compounds of Ra from which the hull is built are copies of like elements' compounds, so a missing competing phase is likelier than usual.", "r²SCAN binds trivalent Yb too weakly, by about 0.6 eV for each Yb atom beyond its usual error, and divalent YbCl₂ by 0.4, in our tests against measurement. It also puts Yb's filled 4f levels too high, which narrows the gap of a compound of divalent Yb or closes it.", "Beside the open 4f shell of trivalent Ce, Eu or Yb, the gap in r²SCAN usually opens at the 4f levels, and was 4 to 8 times too narrow in our tests on five oxides.", "r²SCAN can choose the wrong magnetic order, or give one to a crystal that really has none."], "caution": "Some of these results are doubtful; see the notes after them.", "values": {"electron_mass_mₑ": 49, "electron_masses_by_direction_mₑ": {"in the ab plane": 34, "along c": "over 50"}, "electron_density_of_states_mass_mₑ": 16, "effective_density_of_conduction_states_at_300_K_per_cm3": 1.6e+21, "conduction_bottom_at": "zone-boundary point k = (0, 0.5, 1)", "distance_to_the_next_conduction_band_of_its_spin_eV": 0.0, "distance_to_the_conduction_bottom_of_the_other_spin_eV": 2.32, "hole_mass_mₑ": 3.6, "hole_masses_by_direction_mₑ": {"in the ab plane": 6.6, "along c": 1.9}, "hole_density_of_states_mass_mₑ": 2.1, "effective_density_of_valence_states_at_300_K_per_cm3": 7.7e+19, "valence_top_at": "Γ", "distance_to_the_next_valence_band_of_its_spin_eV": 0.04, "distance_to_the_valence_top_of_the_other_spin_eV": 0.53}, "structure": {"cell": {"a": 6.077, "c": 25.164}, "sites": [["Ra", "3a", 0, 0, 0], ["Ra", "6c", 0, 0, 0.4199], ["Yb", "6c", 0, 0, 0.1579], ["Yb", "6c", 0, 0, 0.2816], ["O", "9d", 0.4932, 0, 0], ["O", "18f", 0.0117, 0.5107, 0.4437]], "relaxed_in": "r²SCAN", "starting_structure": "a guess, made by putting other elements into another crystal's structure, with its cell estimated from like compounds, by learned potentials and a fit to DFT's volumes"}, "ground_state": {"method": "r²SCAN", "program": "dft", "energy_above_hull_meV_per_atom": 0, "magnetic_order": "ferromagnetic", "kind_of_order_is_decided_in_this_method": false}, "notes_on_the_results": {"notes": ["Electrons, whose edge lies at the zone-boundary point k = (0, 0.5, 1): 33.8 mₑ in the ab plane and 440 along c, with a harmonic mean of 48.9. Their density-of-states mass, that of one band with both spins which would hold as many carriers as all their valleys do, is 16.0 mₑ. At the edge's own wavevector, the next band of its spin lies 0.09 eV higher. Among the states within 0.1 eV of the edge, that vertical distance falls to zero. The other spin's edge lies about 2.32 eV higher.", "HSE06 puts the conduction bottom at Γ, so the electrons' masses may differ from these.", "The gap of these bands, 0.41 eV, is well under HSE06's, 4.25, so their edges may be other states than the real ones, or have other shapes.", "The remaining notes are on the crystal's structure and ground state.", "The crystal's structure is within 0.1 Å of space group R-3m.", "The magnetic order is undecided, since the lowest states are too close to rank with confidence.", "A distortion to a lower symmetry shifts atoms by up to 0.03 Å, which is averaged out in the structure that is given."], "on_the_method": {"known_error": "We have no test on magnets or on bands as narrow as its electrons' and holes', whose masses depend strongly on the functional, and whose real carriers often hop as small polarons."}}, "run_times": {"this_property": ["r²SCAN single point with band energies, with its SCF unconverged, 2 runs (16 atoms, 144 k-points, spin-polarised): 3.5 min (bands at 57 k-points) and 4.6 min (bands at 320 k-points) on 16 vCPUs (AMD EPYC).", "r²SCAN single point with band energies, 6 runs (16 atoms, 144 k-points, spin-polarised): from 4.5 min to 20 min (both of those: bands at 320 k-points) on 16 vCPUs, summing to 76 min.", "BoltzTraP2, band interpolation and Boltzmann transport (16 atoms, 8 bands, 428 irreducible k-points): 11 s on 4 vCPUs (AMD EPYC).", "Together these used 22 vCPU-hours."]}}